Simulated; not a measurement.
{"formula": "Y4AgBiS8", "space_group": "R3m", "property": "relaxed structure and formation energy", "method": {"name": "r²SCAN+rVV10", "program": "dft", "known_error": "On compounds with a large volume per atom in our tests, it missed measured formation enthalpies by 0.06 eV per atom and volumes by 1.7% on average. Its competing phases and elements may have used any of our builds. Put on one zero, their energies agreed within 0.13 meV per atom in nine of ten, but about one magnetic run in fifty ended in another state."}, "notes": ["A learned potential took the relaxation's first steps, and DFT finished it. No distortion of lower symmetry was looked for, except any that an order of spins or orbitals brings, so the crystal may be unstable against one.", "The values with spin–orbit coupling rest on a further run, with no atom moved. All the others leave it out. In our tests on four compounds of Pb, formation energies lay 0.12 eV per atom below measured enthalpies on average without the coupling, and 0.03 below with it.", "The hull is built from a list of measured and predicted phases of these elements, in the same method. Most of those were relaxed by a learned potential and then loosely by DFT, which in a few left the potential's cell as it was.", "In our tests the cohesive energies of 22 transition metals missed by 0.4 eV per atom on average, and a compound carries its elements' errors in proportion.", "Without spin–orbit coupling, which lowers free atoms of Tl, Pb, Bi and Po, the cohesive energy is too high.", "A label such as Y1 counts that element's sites, in the structure's order.", "Our list of phases has no other structure of this formula, so none was compared.", "r²SCAN+rVV10 puts Cu's and Ag's filled d levels too high, so such a compound's gap is typically 0.6 to 1.1 eV too narrow, and can close.", "With spin–orbit coupling a gap in r²SCAN+rVV10 is usually too narrow, so it needn't be nearer the real one than the gap without."], "values": {"formation_energy_eV_per_atom": -1.767, "energy_above_hull_meV_per_atom": 63, "cohesive_energy_eV_per_atom": 5.17, "band_gap_eV": 2.31, "gap_is_direct": false, "least_direct_gap_eV": 2.5, "density_g_per_cm3": 4.24, "volume_Å3_per_atom": 26.01, "magnetic_order": "none", "formation_energy_with_spin_orbit_eV_per_atom": -1.742, "band_gap_with_spin_orbit_eV": 2.12, "least_direct_gap_with_spin_orbit_eV": 2.19, "dimensions_of_bonding": 3, "is_polar": true, "nearest_neighbours_Å": {"Ag–S": 2.55, "Y–S": 2.6, "Bi–S": 2.71}, "neighbours": {"Ag": "4 S (1 at 2.55 and 3 at 2.60 Å) [AgS₄ tetrahedron, angles 106 to 113°]", "Y1": "4 S (3 at 2.60 and 1 at 2.63 Å) [YS₄ tetrahedron]", "Y2": "6 S at 2.69 to 2.78 Å [YS₆ octahedron, angles 85 to 94°]", "Bi": "6 S (3 at 2.71 and 3 at 2.92 Å) [BiS₆ octahedron, angles 81 to 94°]", "S1": "4 Y (1 at 2.63 and 3 at 2.78 Å)", "S2": "1 Ag at 2.55 Å and 3 Y at 2.69 Å", "S3": "1 Ag at 2.60 Å, 1 Bi at 2.71 Å and 2 Y at 2.72 Å", "S4": "3 Y (1 at 2.60 and 2 at 2.76 Å) and 1 Bi at 2.92 Å"}, "shortest_distances_of_other_pairs_Å": {"Y–Bi": 3.85, "Y–Y": 3.89}, "lowest_mixture_of_other_formulas": [{"formula": "Y2S3", "space_group": "Pnma", "share_of_atoms": 0.536, "formation_energy_eV_per_atom": -2.427, "structure_is_from": "the Materials Project"}, {"formula": "YAgS2", "space_group": "P-42_1m", "share_of_atoms": 0.286, "formation_energy_eV_per_atom": -1.57, "structure_is_by_analogy": true}, {"formula": "Bi2S3", "space_group": "Pnma", "share_of_atoms": 0.179, "formation_energy_eV_per_atom": -0.454, "structure_is_from": "the Materials Project"}], "energy_above_that_mixture_meV_per_atom": 63}, "structure": {"cell": {"a": 7.982, "c": 19.795}, "sites": [["Ag", "3a", 0, 0, 0], ["Y", "3a", 0, 0, 0.2557], ["Y", "9b", 0.1708, 0.8292, 0.4626], ["Bi", "3a", 0, 0, 0.6383], ["S", "3a", 0, 0, 0.3885], ["S", "3a", 0, 0, 0.871], ["S", "9b", 0.1599, 0.8401, 0.7172], ["S", "9b", 0.1748, 0.8252, 0.2074]], "relaxed_in": "r²SCAN+rVV10", "before_relaxation": {"source": "a calculated one from the Alexandria database", "space_group": "R3m", "cell": {"a": 8.051, "c": 19.946}, "sites": [["Ag", "3a", 0, 0, 0], ["Y", "3a", 0, 0, 0.2558], ["Y", "9b", 0.171, 0.829, 0.4629], ["Bi", "3a", 0, 0, 0.6389], ["S", "3a", 0, 0, 0.3887], ["S", "3a", 0, 0, 0.8706], ["S", "9b", 0.1594, 0.8406, 0.7182], ["S", "9b", 0.175, 0.825, 0.2081]]}}, "notes_on_the_results": {"notes": ["Through its 4 S, Ag shares corners with 9 Y and 3 Bi. Through its 4 S, Y1 shares corners with 9 Y (Y–S–Y 122 to 123°) and 3 Bi. Through its 6 S, Y2 shares edges with 4 Y and 2 Bi, and corners with 3 Ag and 3 Y (Y–S–Y 122 to 123°). Through its 6 S, Bi shares edges with 6 Y, and corners with 3 Ag and 3 Y.", "The formation energy is relative to fcc Ag, hcp Y (ferromagnetic in r²SCAN+rVV10, unlike the real metal; the moments lower that metal by about 40 meV per Y atom), rhombohedral Bi and orthorhombic S₈.", "The Y₂S₃ in the mixture lies 10 meV per atom below a measured form, which is in space group P2_1/m (COD 4030479).", "No moments survive from a start with parallel spins.", "The band gap is indirect, from a point near k = (0.09, 0.09, 1.5) to Γ. The least direct gap lies at the zone-boundary point k = (0, 0, 1.5). Here k is in the reciprocal axes of the conventional cell."]}, "run_times": {"relaxation_and_ground_state": ["The learned potential PET-MAD, first guess at the structure, which DFT may not use (14 atoms): 13 s on 4 vCPUs (AMD EPYC).", "r²SCAN+rVV10 single point, 3 runs (14 atoms): from 10 s (16 k-points) to 20 s (3×3×3 k-mesh, spin-polarised) on 4 vCPUs (AMD EPYC), summing to 45 s.", "r²SCAN+rVV10 relaxation (14 atoms, 3×3×3 k-mesh, 7 steps): 25 s on 4 vCPUs (AMD EPYC).", "r²SCAN+rVV10 single point with band energies (14 atoms, 3×3×3 k-mesh, bands at 40 k-points): 12 s on 16 vCPUs (AMD EPYC).", "r²SCAN+rVV10 single point with band energies, 3 runs (14 atoms, 3×3×3 k-mesh): from 17 s (bands at 14 k-points) to 20 s (bands at 15 k-points) on 4 vCPUs (AMD EPYC), summing to 56 s.", "r²SCAN+rVV10+SOC single point with band energies, 2 runs (14 atoms, 16 k-points): 17 s (with a search for the band edges over many further k-points) and 18 s (bands at 8 k-points) on 16 vCPUs (AMD EPYC).", "Together these used 22 vCPU-minutes."]}}